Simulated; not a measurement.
{"formula": "BiOsSe", "space_group": "P2_1/c", "property": "refractive index and optical absorption", "method": {"name": "r²SCAN by independent particles, moved to HSE06's gap, without excitons, local fields, phonons or spin–orbit coupling", "program": "dft", "known_error": "In our tests on 54 crystals with direct gaps over 1.2 eV, it missed the refractive index measured below the gap by 3% on average, while Abbe numbers were about a quarter too high, and absorption near the edge was often only half the measured."}, "notes": ["If p, d or f levels of Bi and Os form a band edge, spin–orbit coupling mixes them, which can brighten a weak or forbidden transition, though not one that parity forbids.", "The onsets share the error of HSE06's gap. In our tests on 13 compounds of Ru, Rh or Os without moments, to which it gave under 2.3 eV, HSE06's gap was always wider than the measured one, by 0.35 eV on average.", "Coordinates of k are in the reciprocal axes of the conventional cell."], "caution": "Some of these results are doubtful; see the notes after them.", "structure": {"cell": {"a": 6.573, "b": 6.451, "c": 6.587, "beta": 113.2}, "sites": [["Bi", "4e", 0.1444, 0.1379, 0.3771], ["Os", "4e", 0.2966, 0.513, 0.3029], ["Se", "4e", 0.353, 0.635, 0.6782]], "relaxed_in": "r²SCAN", "starting_structure": "a calculated one from the Materials Project"}, "values": {"refractive_index_at_long_wavelengths": 4.29, "electronic_permittivity": 18.4, "refractive_index_at_589_nm": 4.95, "refractive_index_at_589_nm_by_polarisation": {"along b": 4.62, "at 44° from a": 4.7, "at 20° from c": 5.53}, "birefringence_at_long_wavelengths": 0.388, "birefringence_at_589_nm": 0.917, "abbe_number": null, "onset_of_direct_absorption_at_1_per_μm_eV": 1.44, "onset_above_band_gap_eV": 0.24, "onset_of_direct_absorption_at_10_per_μm_eV": 1.52, "direct_absorption_at_589_nm_per_μm": 25, "efficiency_of_an_ideal_solar_cell_0.5_μm_thick_by_direct_absorption_percent": 25.8}, "ground_state": {"method": "r²SCAN", "program": "dft", "energy_above_hull_meV_per_atom": 205, "magnetic_order": "none"}, "notes_on_the_results": {"notes": ["Every transition is moved up by 0.47 eV, which makes the least direct gap 1.44 eV, as in HSE06. The band gap in HSE06 is 1.20 eV, and without phonons nothing is absorbed between the two.", "The transition across r²SCAN's least direct gap, at a point near k = (0.41, 0.46, −0.54), is weak: its Kane energy 2|p|²/m is 0.27 eV, as a mean over polarisations. The first transition at that point whose mean Kane energy is 1 eV or more lies 0.10 eV higher. But absorption is strong just above that gap, so the transition across the least direct gap doesn't describe the edge.", "The polarisations' onsets lie close together: their spread, from where one reaches 1 per μm to where all do, is 0.04 eV.", "Up to 8 eV, the mean ε₂, smoothed by 0.1 eV, has a peak of 23 at 3.6 eV.", "Light of 589 nm lies above the direct gap, so the index there is the real part of a complex one, which we haven't tested and which can change fast with the wavelength. The mean index doesn't rise from 656 nm to 486, where it is 5.18 and 4.88, so it has no Abbe number.", "Sunlight (AM1.5G) offers 39.9 mA/cm² above the band gap of 1.20 eV, of which a film 500 nm thick on a mirror, with no reflection at its front, absorbs 31.1 by direct transitions. With only the radiative loss of a perfect absorber with that gap, a film's efficiency would be 25.8%.", "Spin–orbit coupling, which is left out, narrows the least direct gap by 0.20 eV, and may move the onsets by as much.", "The remaining notes are on the crystal's structure and ground state.", "Spin–orbit coupling narrows the gap in r²SCAN little, if at all. In our tests on such compounds of Pb, Bi or Po, that gap was typically 20 to 30% narrower than HSE06's, which may itself be too wide."]}, "run_times": {"this_property": ["HSE06 single point with band energies (12 atoms, 64 k-points, bands at 4 k-points): 32 s on 16 vCPUs (AMD EPYC).", "HSE06 single point (12 atoms, 64 k-points): 25 s on 16 vCPUs (AMD EPYC).", "r²SCAN single point with independent-particle optics (12 atoms, 150 k-points, 75-point k-mesh for the optics, 163 bands, k·p interpolation between the k-points): 2.7 min on 4 vCPUs (AMD EPYC).", "r²SCAN single point with independent-particle optics (12 atoms, 150 k-points, 1 k-point for the optics, 38 empty bands): 75 s on 4 vCPUs (AMD EPYC).", "Together these used 31 vCPU-minutes."]}}